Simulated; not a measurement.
{"material": "amorphous SiO₂/largely crystalline HfO₂ with an oxide layer of 75% Pa and 25% V", "family": "dipole layers between amorphous silica and largely crystalline hafnia", "design": {"dopant": "V", "codopant": "Pa", "share": 75}, "added_cations_1e14_per_cm2": {"Pa": 5.44, "V": 1.81}, "method": "Learned potentials made this structure. NEP89 quenched the two films, and PET-MAD relaxed them, and then, with every mass set to 25 u, melted the middle of the stack at 5000 K, held it at 3200 K for 4.5 ps, cooled it to 1400 K in 9 ps and then to 100 K, and relaxed it. r²SCAN at 500 eV (PAW, Γ point, dipole correction) then relaxed it for up to 12 steps, towards 0.12 eV/Å. Atoms tagged 0 stayed where the potentials put them, and those tagged 2 moved as one body. The undoped stacks' and crystalline oxides' values were calculated beforehand in the DFT code, with the same PAW files. A threshold shift is the vacuum step of a blank, which is the same stack with a layer of HfO₂, less this stack's.", "check_against_measurements": "This method missed its check: for six elements, differences between mean shifts were 0.32 V off, where 0.25 was allowed and predicting no change gives 0.44. That supports a large change's direction, and not its size. The other quantities are unchecked. No measured shift was compared for Pa. No measured shift was compared for V.", "limits": "There is no silicon channel, gate metal or fixed charge, and the layer was put at the interface by hand. The potentials have no explicit long-range electrostatics. PET-MAD's energies favour large dipoles more than r²SCAN's do, so it probably exaggerates differences between layers. The slab's free faces can set its gap. The melt's height is fixed by an assumed volume for each oxide, which the added thickness mostly repeats.", "note": "This is one small glass. Its step scatters from glass to glass by 0.6 to 1.2 V, depending on the layer, so only the mean of many is a prediction. A state's shares are as the DFT code divides it among the atoms, and another division would give other shares.", "zero_of_the_shifts": "The blank only adds HfO₂ to HfO₂, which should shift nothing, yet its vacuum step lies 0.26 ± 0.05 V from that of the stack with no layer, for an unknown cause. So the zero of these shifts is unsure by about that much, and those from the blank were mostly more negative than the measured ones.", "threshold_shift_of_all_cells_V": {"mean": -0.267, "standard_error": 0.06, "cells": 127, "mean_from_the_stack_with_no_layer": -0.001}, "r2SCAN": {"vacuum_step_hafnia_less_silica_eV": -0.776, "slab_gap_eV": 1.957, "highest_filled_state_shares": {"Si": 0.0, "O": 0.93, "Hf": 0.04, "V": 0.0, "Pa": 0.03}, "lowest_empty_state_shares": {"Si": 0.02, "O": 0.27, "Hf": 0.0, "V": 0.7, "Pa": 0.01}, "threshold_shift_V": -0.697, "largest_force_left_eV_per_angstrom": 0.079, "dopants": {"Pa": {"effective_coordination_number": 5.39, "oxygen_bond_angstrom": 2.178, "share_of_its_oxygens_on_Si": 0.24, "share_of_its_oxygens_on_Hf": 0.52}, "V": {"effective_coordination_number": 3.83, "oxygen_bond_angstrom": 1.706, "share_of_its_oxygens_on_Si": 0.5, "share_of_its_oxygens_on_Hf": 0.25}}, "Si_O_Si_bridges": 43, "oxygens_on_one_Si": 10, "O_O_bonds": 0}, "structure_from_the_learned_potentials": {"cell_angstrom": [10.5, 10.5, 30.0], "elements": "Si Si O O O O O Si O O Si O O O Si O O O Si O O Si Si O O O O Si O O O O Si O Si O Si O Si O O O O O Si O Si Si Si O O Si Si O O O O O O Si O O O O O Si O Si Si O Si O O O O Hf O Hf Hf Hf O O O O O O Hf Hf Hf O O O Hf Hf Hf O O O O O Hf O O O O Hf Hf O O Hf O Hf O O O Hf Hf O O O Hf Hf O O Hf O Hf Hf O Hf O Hf O O O O O O O O O O O O V O O O V O O Pa O Pa O O O Pa O Pa O O O O Pa O O O O O Pa O", "tags": "0001110101000000110010010001101100011110110111111000000001011011000101102221221221121121121221121121222211112222121212121211112221221111111122221111111111111111111111111111", "positions_angstrom": [[7.484, 8.54, 6.267], [7.099, 0.85, 6.256], [1.597, 6.34, 5.925], [3.79, 4.15, 14.675], [5.424, 4.142, 12.408], [8.478, 0.124, 11.52], [4.735, 9.194, 8.934], [0.809, 7.179, 14.661], [6.748, 2.186, 5.389], [0.656, 10.44, 11.322], [2.865, 2.581, 6.392], [6.34, 3.605, 7.5], [8.898, 7.745, 6.314], [1.711, 3.65, 5.955], [1.023, 4.974, 6.566], [5.766, 0.5, 7.155], [1.009, 7.236, 13.039], [8.813, 3.652, 13.646], [5.43, 6.338, 6.031], [4.28, 2.982, 5.752], [6.764, 2.32, 11.142], [6.027, 9.98, 8.406], [9.657, 0.68, 8.086], [9.91, 2.888, 11.449], [5.428, 6.012, 7.646], [2.886, 7.628, 7.882], [1.308, 4.886, 8.168], [5.131, 3.625, 13.928], [1.064, 6.44, 10.532], [9.919, 5.189, 6.374], [6.679, 0.25, 9.638], [0.952, 3.862, 13.365], [6.574, 5.019, 8.282], [10.076, 2.051, 8.88], [5.82, 3.424, 5.959], [1.624, 3.217, 10.12], [7.011, 0.711, 11.136], [3.058, 10.358, 12.562], [0.096, 6.894, 11.777], [6.456, 7.503, 5.601], [2.916, 1.027, 10.271], [9.883, 4.602, 9.608], [7.07, 8.876, 7.815], [9.73, 5.564, 12.161], [5.744, 3.584, 10.901], [6.412, 4.682, 9.876], [10.012, 4.008, 12.627], [2.26, 10.321, 11.129], [9.725, 9.791, 10.85], [3.097, 2.569, 7.991], [2.08, 8.963, 5.796], [1.762, 10.338, 6.626], [2.645, 7.499, 6.277], [8.332, 1.097, 7.276], [2.472, 10.2, 8.07], [7.482, 9.965, 5.455], [10.321, 6.966, 8.325], [2.57, 8.934, 10.319], [4.007, 6.961, 5.588], [0.451, 5.764, 9.216], [6.727, 9.397, 17.036], [2.395, 1.121, 5.871], [9.567, 10.015, 9.232], [4.327, 3.163, 10.232], [0.201, 0.15, 6.955], [9.241, 6.435, 7.204], [7.943, 5.784, 7.895], [0.002, 3.14, 9.975], [3.154, 8.936, 8.804], [9.72, 8.216, 11.307], [2.985, 2.509, 9.612], [5.884, 4.93, 5.303], [5.539, 4.202, 22.681], [5.541, 7.702, 22.674], [8.067, 0.709, 22.875], [0.177, 7.807, 20.579], [8.064, 7.707, 22.872], [4.282, 0.702, 24.258], [5.433, 0.813, 20.521], [9.532, 4.204, 24.27], [2.812, 7.699, 22.865], [1.35, 7.639, 18.984], [0.346, 5.73, 15.277], [0.292, 0.715, 22.676], [5.056, 2.468, 16.984], [1.407, 6.036, 21.079], [4.284, 4.2, 24.263], [5.319, 4.208, 20.594], [2.551, 9.461, 18.859], [5.572, 2.454, 24.638], [1.526, 9.84, 17.09], [0.288, 4.202, 22.687], [9.533, 7.705, 24.259], [7.826, 6.06, 18.989], [10.451, 4.358, 20.51], [3.133, 2.448, 24.692], [1.484, 9.534, 20.946], [9.448, 2.537, 20.779], [0.324, 9.457, 24.621], [8.03, 6.539, 14.759], [1.701, 9.453, 23.154], [0.29, 7.701, 22.676], [2.816, 0.705, 22.867], [3.134, 9.45, 24.679], [9.43, 6.234, 20.384], [0.065, 0.783, 20.558], [2.74, 6.046, 19.478], [3.731, 8.034, 19.77], [8.383, 5.96, 24.691], [9.536, 0.706, 24.261], [5.543, 0.712, 22.679], [1.697, 2.452, 23.166], [3.93, 4.213, 18.945], [5.572, 9.453, 24.625], [2.182, 2.659, 17.228], [6.949, 5.955, 23.163], [2.682, 2.503, 19.337], [8.064, 4.206, 22.884], [1.476, 4.305, 19.247], [3.134, 5.955, 24.689], [5.508, 7.548, 20.535], [6.951, 9.457, 23.162], [1.479, 2.402, 21.022], [1.308, 1.508, 15.058], [8.106, 9.583, 18.674], [6.759, 2.43, 20.993], [4.281, 7.7, 24.253], [1.696, 5.95, 23.166], [8.385, 9.456, 24.69], [8.045, 2.522, 19.215], [0.323, 5.957, 24.637], [6.948, 2.456, 23.168], [1.375, 0.863, 19.02], [6.797, 0.717, 18.968], [6.084, 9.498, 21.081], [7.428, 5.283, 17.06], [9.213, 9.96, 16.919], [4.149, 5.84, 20.919], [8.674, 7.506, 17.642], [6.761, 5.812, 20.978], [8.385, 2.455, 24.697], [5.572, 5.954, 24.63], [0.324, 2.452, 24.64], [2.813, 4.201, 22.881], [4.609, 0.305, 13.286], [3.866, 0.485, 19.264], [7.863, 2.347, 17.008], [6.342, 3.847, 14.983], [3.596, 7.309, 16.339], [4.86, 9.942, 14.614], [6.518, 3.923, 18.964], [1.706, 3.609, 15.347], [4.192, 2.504, 20.761], [8.197, 8.431, 15.702], [7.253, 7.961, 19.572], [5.605, 6.262, 18.606], [3.781, 8.67, 17.275], [6.398, 1.074, 16.2], [10.227, 3.26, 16.199], [0.371, 0.939, 16.854], [3.052, 5.965, 17.315], [10.21, 8.31, 15.003], [7.555, 0.172, 14.88], [9.454, 9.42, 20.295], [8.614, 4.612, 15.487], [5.902, 0.025, 12.138], [9.369, 0.968, 18.835], [5.066, 6.674, 15.817], [2.327, 7.511, 15.148], [4.892, 1.953, 13.851], [5.276, 4.679, 17.204], [9.087, 4.274, 18.945]]}, "structure_after_r2SCAN": {"cell_angstrom": [10.5, 10.5, 30.0], "elements": "Si Si O O O O O Si O O Si O O O Si O O O Si O O Si Si O O O O Si O O O O Si O Si O Si O Si O O O O O Si O Si Si Si O O Si Si O O O O O O Si O O O O O Si O Si Si O Si O O O O Hf O Hf Hf Hf O O O O O O Hf Hf Hf O O O Hf Hf Hf O O O O O Hf O O O O Hf Hf O O Hf O Hf O O O Hf Hf O O O Hf Hf O O Hf O Hf Hf O Hf O Hf O O O O O O O O O O O O V O O O V O O Pa O Pa O O O Pa O Pa O O O O Pa O O O O O Pa O", "tags": "0001110101000000110010010001101100011110110111111000000001011011000101102221221221121121121221121121222211112222121212121211112221221111111122221111111111111111111111111111", "positions_angstrom": [[7.484, 8.54, 6.267], [7.099, 0.85, 6.256], [1.597, 6.34, 5.925], [3.734, 4.389, 14.617], [5.371, 4.244, 12.359], [8.46, 0.198, 11.503], [4.735, 9.194, 8.934], [0.71, 7.466, 14.604], [6.748, 2.186, 5.389], [0.637, 10.49, 11.288], [2.865, 2.581, 6.392], [6.34, 3.605, 7.5], [8.898, 7.745, 6.314], [1.711, 3.65, 5.955], [1.023, 4.974, 6.566], [5.766, 0.5, 7.155], [0.916, 7.392, 12.986], [8.8, 3.873, 13.699], [5.43, 6.338, 6.031], [4.28, 2.982, 5.752], [6.734, 2.372, 11.122], [6.027, 9.98, 8.406], [9.657, 0.68, 8.086], [9.85, 2.982, 11.469], [5.428, 6.012, 7.646], [2.886, 7.628, 7.882], [1.308, 4.886, 8.168], [5.05, 3.791, 13.89], [1.048, 6.46, 10.528], [9.919, 5.189, 6.374], [6.658, 0.262, 9.642], [0.921, 4.125, 13.258], [6.574, 5.019, 8.282], [10.076, 2.051, 8.88], [5.82, 3.424, 5.959], [1.597, 3.214, 10.131], [6.979, 0.766, 11.129], [3.022, 10.446, 12.555], [0.042, 6.976, 11.721], [6.456, 7.503, 5.601], [2.917, 1.041, 10.245], [9.872, 4.605, 9.578], [7.07, 8.876, 7.815], [9.617, 5.689, 12.07], [5.712, 3.632, 10.885], [6.402, 4.716, 9.872], [9.94, 4.163, 12.598], [2.244, 10.354, 11.11], [9.698, 9.854, 10.827], [3.097, 2.569, 7.991], [2.08, 8.963, 5.796], [1.762, 10.338, 6.626], [2.645, 7.499, 6.277], [8.332, 1.097, 7.276], [2.472, 10.2, 8.07], [7.482, 9.965, 5.455], [10.321, 6.966, 8.325], [2.563, 8.957, 10.32], [4.007, 6.961, 5.588], [0.448, 5.764, 9.215], [6.615, 9.82, 16.954], [2.395, 1.121, 5.871], [9.533, 10.024, 9.214], [4.302, 3.198, 10.22], [0.201, 0.15, 6.955], [9.241, 6.435, 7.204], [7.943, 5.784, 7.895], [-0.026, 3.148, 9.99], [3.154, 8.936, 8.804], [9.667, 8.276, 11.224], [2.967, 2.527, 9.609], [5.884, 4.93, 5.303], [5.297, 4.677, 22.614], [5.3, 8.178, 22.607], [7.825, 1.184, 22.808], [-0.027, 8.261, 20.517], [7.822, 8.182, 22.805], [4.041, 1.177, 24.191], [5.231, 1.279, 20.452], [9.291, 4.68, 24.203], [2.571, 8.174, 22.798], [1.16, 8.099, 18.915], [0.336, 6.002, 15.241], [0.05, 1.19, 22.61], [4.936, 2.863, 16.938], [1.186, 6.504, 21.006], [4.042, 4.675, 24.197], [5.108, 4.68, 20.526], [2.36, 9.903, 18.79], [5.331, 2.929, 24.571], [1.4, 10.299, 17.018], [0.046, 4.677, 22.62], [9.291, 8.18, 24.192], [7.598, 6.49, 18.907], [10.238, 4.831, 20.441], [2.891, 2.923, 24.626], [1.268, 10.002, 20.871], [9.236, 3.0, 20.705], [0.082, 9.932, 24.554], [8.054, 6.785, 14.814], [1.459, 9.928, 23.087], [0.049, 8.176, 22.609], [2.575, 1.18, 22.801], [2.892, 9.925, 24.612], [9.22, 6.703, 20.278], [-0.144, 1.235, 20.496], [2.531, 6.505, 19.412], [3.551, 8.49, 19.682], [8.141, 6.435, 24.625], [9.294, 1.181, 24.195], [5.302, 1.187, 22.612], [1.455, 2.927, 23.1], [3.716, 4.664, 18.87], [5.33, 9.928, 24.559], [2.032, 3.062, 17.171], [6.707, 6.43, 23.096], [2.482, 2.956, 19.287], [7.822, 4.681, 22.817], [1.263, 4.763, 19.187], [2.892, 6.43, 24.623], [5.312, 8.016, 20.468], [6.71, 9.932, 23.095], [1.259, 2.857, 20.948], [1.16, 1.932, 15.026], [7.911, 10.038, 18.615], [6.549, 2.888, 20.924], [4.04, 8.175, 24.186], [1.454, 6.425, 23.099], [8.144, 9.931, 24.623], [7.841, 2.974, 19.167], [0.081, 6.432, 24.571], [6.707, 2.931, 23.102], [1.155, 1.322, 18.94], [6.594, 1.177, 18.866], [5.903, 9.97, 20.997], [7.156, 5.641, 16.981], [9.137, 10.275, 16.905], [3.93, 6.31, 20.847], [8.458, 7.872, 17.536], [6.553, 6.275, 20.914], [8.143, 2.93, 24.63], [5.33, 6.429, 24.563], [0.083, 2.927, 24.574], [2.571, 4.676, 22.814], [4.558, 0.442, 13.272], [3.651, 0.939, 19.234], [7.734, 2.805, 16.905], [6.282, 4.052, 14.911], [3.475, 7.772, 16.266], [4.775, 10.089, 14.604], [6.292, 4.337, 18.889], [1.585, 3.979, 15.273], [3.985, 2.974, 20.698], [8.113, 8.792, 15.662], [7.045, 8.411, 19.474], [5.419, 6.658, 18.577], [3.661, 9.126, 17.211], [6.262, 1.469, 16.17], [10.144, 3.596, 16.209], [0.211, 1.379, 16.839], [2.934, 6.437, 17.258], [10.097, 8.601, 14.912], [7.45, 0.551, 14.875], [9.252, 9.866, 20.229], [8.423, 4.831, 15.522], [5.872, 0.118, 12.161], [9.157, 1.413, 18.766], [4.92, 7.064, 15.75], [2.201, 7.926, 15.076], [4.83, 2.11, 13.853], [5.051, 5.105, 17.146], [8.869, 4.726, 18.865]]}, "run_times": ["melt and quench of 2 cells with the learned potential PET-MAD, 64 runs (172 atoms): 1,989 to 6,439 s each on 4 vCPUs (AMD EPYC, Intel Xeon).", "r²SCAN relaxation, 128 runs (172 atoms): 423 to 2,079 s each on 16 vCPUs (AMD EPYC, Intel Xeon).", "HSE06 single point, 4 runs (172 atoms): 623 to 1,666 s each on 16 vCPUs (AMD EPYC, Intel Xeon)."]}